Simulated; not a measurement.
{"series": "recombinative desorption, as the site's atoms change (reaction: H* + H* → H₂(g); crystal: Si; face: (001)-2×1 with unrebonded SB steps; cover of the other sites: H; site: two neighbouring atoms of a step's edge)", "what_changes": "the site's atoms", "about": "These values are gathered from the members' own records, and the series may have further members that aren't given here. A pair of members is compared in the methods that have both. The methods disagree on it if two put it in opposite orders, each by more than any stated margin, and it's otherwise too close to tell if one is within that margin. Signs are counted likewise. A percentage is null where the mean size is within the margin. Agreement between methods doesn't show that they're right.", "quantities": [{"quantity": "the barrier from the lowest earlier minimum on the surface to the saddle, in eV", "methods_and_checks": [{"for": ["at two neighbouring atoms of a step's edge (Ge–H and Ge–H)", "at two neighbouring atoms of a step's edge (Si–H and Ge–H)"], "about": "Plane-wave PAW DFT on slabs in the DFT code, with no zero-point terms. A learned potential proposed the structures, r²SCAN+rVV10 converged them, and any other method is a single point on those. This sort of step missed our check against measurements. Against 6 measured barriers to the desorption of H₂ from Si, Ge and diamond, and of HCl and HBr from Ge, with zero-point terms added and the lowest of our mechanisms for each, r²SCAN+rVV10 was off by 0.33 eV on average (15% of their mean size), and too high in 4. On the same structures the error was 0.34 eV (15%) in HSE06-D3(BJ), 0.43 eV (19%) in rev-vdW-DF2, 0.49 eV (21%) in RPBE. Of 8 differences over 0.3 eV between those cases, r²SCAN+rVV10 had the right sign in 8, and was off by 0.63 eV (39%) on average. Most of the references rest on desorption peaks with an assumed prefactor, and are uncertain by about 15%. The largest misses, on diamond, are each for one mechanism. RPBE has no dispersion term, so can put a state that dispersion binds, as it does a large adsorbed molecule, far too high. The methods' agreement is therefore also counted without it. A value “on a cluster” is a hybrid's on the slab, corrected to the named method on a cluster that is cut from it, and so isn't independent of that hybrid's."}, {"for": ["at two neighbouring atoms of a step's edge (Si–H and Si–H)"], "about": "Plane-wave PAW DFT on slabs in the DFT code, with no zero-point terms. A learned potential proposed the structures, r²SCAN+rVV10 converged them, and any other method is a single point on those. This sort of step missed our check against measurements. Against 6 measured barriers to the desorption of H₂ from Si, Ge and diamond, and of HCl and HBr from Ge, with zero-point terms added and the lowest of our mechanisms for each, r²SCAN+rVV10 was off by 0.33 eV on average (15% of their mean size), and too high in 4. On the same structures the error was 0.34 eV (15%) in HSE06-D3(BJ), 0.43 eV (19%) in rev-vdW-DF2, 0.49 eV (21%) in RPBE. Of 8 differences over 0.3 eV between those cases, r²SCAN+rVV10 had the right sign in 8, and was off by 0.63 eV (39%) on average. Most of the references rest on desorption peaks with an assumed prefactor, and are uncertain by about 15%. The largest misses, on diamond, are each for one mechanism. RPBE has no dispersion term, so can put a state that dispersion binds, as it does a large adsorbed molecule, far too high. The methods' agreement is therefore also counted without it."}], "members": [{"member": "at two neighbouring atoms of a step's edge (Ge–H and Ge–H)", "note": "Its own record lists a doubt.", "r²SCAN+rVV10": 1.9, "HSE06-D3(BJ)": 1.92, "rev-vdW-DF2": 1.58, "RPBE": 1.65, "ωB97M-V on a cluster": 2.25}, {"member": "at two neighbouring atoms of a step's edge (Si–H and Ge–H)", "note": "Its own record lists a doubt.", "r²SCAN+rVV10": 2.21, "HSE06-D3(BJ)": 2.19, "rev-vdW-DF2": 1.89, "RPBE": 1.96, "ωB97M-V on a cluster": 2.49}, {"member": "at two neighbouring atoms of a step's edge (Si–H and Si–H)", "note": "Its own record lists a doubt.", "r²SCAN+rVV10": 2.41, "HSE06-D3(BJ)": 2.39, "rev-vdW-DF2": 2.21, "RPBE": 2.28}], "agreement": {"margin": 0.03, "all methods but RPBE and ωB97M-V on a cluster": {"on_each_member's_sign": {"agree": 3, "disagree": 0}, "on_each_pair's_order": {"agree": 3, "disagree": 0}}, "all methods": {"on_each_member's_sign": {"agree": 3, "disagree": 0}, "on_each_pair's_order": {"agree": 3, "disagree": 0}}, "HSE06-D3(BJ) against r²SCAN+rVV10": {"on_each_member's_sign": {"agree": 3, "disagree": 0}, "on_each_pair's_order": {"agree": 3, "disagree": 0}, "mean_difference": -0.00667, "mean_absolute_difference_as_percent_of_the_mean_size": 0.9, "mean_absolute_difference_in_changes_between_members_as_percent_of_their_mean_size": 7.8}, "rev-vdW-DF2 against r²SCAN+rVV10": {"on_each_member's_sign": {"agree": 3, "disagree": 0}, "on_each_pair's_order": {"agree": 3, "disagree": 0}, "mean_difference": -0.28, "mean_absolute_difference_as_percent_of_the_mean_size": 12.9, "mean_absolute_difference_in_changes_between_members_as_percent_of_their_mean_size": 23.5}, "RPBE against r²SCAN+rVV10": {"on_each_member's_sign": {"agree": 3, "disagree": 0}, "on_each_pair's_order": {"agree": 3, "disagree": 0}, "mean_difference": -0.21, "mean_absolute_difference_as_percent_of_the_mean_size": 9.7, "mean_absolute_difference_in_changes_between_members_as_percent_of_their_mean_size": 23.5}, "ωB97M-V on a cluster against r²SCAN+rVV10": {"on_each_member's_sign": {"agree": 2, "disagree": 0}, "on_each_pair's_order": {"agree": 1, "disagree": 0}, "mean_difference": 0.315, "mean_absolute_difference_as_percent_of_the_mean_size": 15.3, "mean_absolute_difference_in_changes_between_members_as_percent_of_their_mean_size": 22.6}}}, {"quantity": "the largest rise on the whole way from the reactants to the products, any desorption included, in eV", "methods_and_checks": [{"for": ["at two neighbouring atoms of a step's edge (Ge–H and Ge–H)", "at two neighbouring atoms of a step's edge (Si–H and Ge–H)"], "about": "Plane-wave PAW DFT on slabs in the DFT code, with no zero-point terms. A learned potential proposed the structures, r²SCAN+rVV10 converged them, and any other method is a single point on those. This sort of step missed our check against measurements. Against 6 measured barriers to the desorption of H₂ from Si, Ge and diamond, and of HCl and HBr from Ge, with zero-point terms added and the lowest of our mechanisms for each, r²SCAN+rVV10 was off by 0.33 eV on average (15% of their mean size), and too high in 4. On the same structures the error was 0.34 eV (15%) in HSE06-D3(BJ), 0.43 eV (19%) in rev-vdW-DF2, 0.49 eV (21%) in RPBE. Of 8 differences over 0.3 eV between those cases, r²SCAN+rVV10 had the right sign in 8, and was off by 0.63 eV (39%) on average. Most of the references rest on desorption peaks with an assumed prefactor, and are uncertain by about 15%. The largest misses, on diamond, are each for one mechanism. RPBE has no dispersion term, so can put a state that dispersion binds, as it does a large adsorbed molecule, far too high. The methods' agreement is therefore also counted without it. A value “on a cluster” is a hybrid's on the slab, corrected to the named method on a cluster that is cut from it, and so isn't independent of that hybrid's."}, {"for": ["at two neighbouring atoms of a step's edge (Si–H and Si–H)"], "about": "Plane-wave PAW DFT on slabs in the DFT code, with no zero-point terms. A learned potential proposed the structures, r²SCAN+rVV10 converged them, and any other method is a single point on those. This sort of step missed our check against measurements. Against 6 measured barriers to the desorption of H₂ from Si, Ge and diamond, and of HCl and HBr from Ge, with zero-point terms added and the lowest of our mechanisms for each, r²SCAN+rVV10 was off by 0.33 eV on average (15% of their mean size), and too high in 4. On the same structures the error was 0.34 eV (15%) in HSE06-D3(BJ), 0.43 eV (19%) in rev-vdW-DF2, 0.49 eV (21%) in RPBE. Of 8 differences over 0.3 eV between those cases, r²SCAN+rVV10 had the right sign in 8, and was off by 0.63 eV (39%) on average. Most of the references rest on desorption peaks with an assumed prefactor, and are uncertain by about 15%. The largest misses, on diamond, are each for one mechanism. RPBE has no dispersion term, so can put a state that dispersion binds, as it does a large adsorbed molecule, far too high. The methods' agreement is therefore also counted without it."}], "members": [{"member": "at two neighbouring atoms of a step's edge (Ge–H and Ge–H)", "note": "Its own record lists a doubt.", "r²SCAN+rVV10": 1.9, "HSE06-D3(BJ)": 1.92, "rev-vdW-DF2": 1.63, "RPBE": 1.65, "ωB97M-V on a cluster": 2.25}, {"member": "at two neighbouring atoms of a step's edge (Si–H and Ge–H)", "note": "Its own record lists a doubt.", "r²SCAN+rVV10": 2.21, "HSE06-D3(BJ)": 2.19, "rev-vdW-DF2": 1.94, "RPBE": 1.96, "ωB97M-V on a cluster": 2.49}, {"member": "at two neighbouring atoms of a step's edge (Si–H and Si–H)", "note": "Its own record lists a doubt.", "r²SCAN+rVV10": 2.41, "HSE06-D3(BJ)": 2.39, "rev-vdW-DF2": 2.25, "RPBE": 2.28}], "agreement": {"margin": 0.03, "all methods but RPBE and ωB97M-V on a cluster": {"on_each_member's_sign": {"agree": 3, "disagree": 0}, "on_each_pair's_order": {"agree": 3, "disagree": 0}}, "all methods": {"on_each_member's_sign": {"agree": 3, "disagree": 0}, "on_each_pair's_order": {"agree": 3, "disagree": 0}}, "HSE06-D3(BJ) against r²SCAN+rVV10": {"on_each_member's_sign": {"agree": 3, "disagree": 0}, "on_each_pair's_order": {"agree": 3, "disagree": 0}, "mean_difference": -0.00667, "mean_absolute_difference_as_percent_of_the_mean_size": 0.9, "mean_absolute_difference_in_changes_between_members_as_percent_of_their_mean_size": 7.8}, "rev-vdW-DF2 against r²SCAN+rVV10": {"on_each_member's_sign": {"agree": 3, "disagree": 0}, "on_each_pair's_order": {"agree": 3, "disagree": 0}, "mean_difference": -0.233, "mean_absolute_difference_as_percent_of_the_mean_size": 10.7, "mean_absolute_difference_in_changes_between_members_as_percent_of_their_mean_size": 21.6}, "RPBE against r²SCAN+rVV10": {"on_each_member's_sign": {"agree": 3, "disagree": 0}, "on_each_pair's_order": {"agree": 3, "disagree": 0}, "mean_difference": -0.21, "mean_absolute_difference_as_percent_of_the_mean_size": 9.7, "mean_absolute_difference_in_changes_between_members_as_percent_of_their_mean_size": 23.5}, "ωB97M-V on a cluster against r²SCAN+rVV10": {"on_each_member's_sign": {"agree": 2, "disagree": 0}, "on_each_pair's_order": {"agree": 1, "disagree": 0}, "mean_difference": 0.315, "mean_absolute_difference_as_percent_of_the_mean_size": 15.3, "mean_absolute_difference_in_changes_between_members_as_percent_of_their_mean_size": 22.6}}}, {"quantity": "the reaction energy, in eV", "methods_and_checks": [{"for": ["at two neighbouring atoms of a step's edge (Ge–H and Ge–H)", "at two neighbouring atoms of a step's edge (Si–H and Ge–H)"], "about": "Plane-wave PAW DFT on slabs in the DFT code, with no zero-point terms. A learned potential proposed the structures, r²SCAN+rVV10 converged them, and any other method is a single point on those. This sort of step missed our check against measurements. Against 6 measured barriers to the desorption of H₂ from Si, Ge and diamond, and of HCl and HBr from Ge, with zero-point terms added and the lowest of our mechanisms for each, r²SCAN+rVV10 was off by 0.33 eV on average (15% of their mean size), and too high in 4. On the same structures the error was 0.34 eV (15%) in HSE06-D3(BJ), 0.43 eV (19%) in rev-vdW-DF2, 0.49 eV (21%) in RPBE. Of 8 differences over 0.3 eV between those cases, r²SCAN+rVV10 had the right sign in 8, and was off by 0.63 eV (39%) on average. Most of the references rest on desorption peaks with an assumed prefactor, and are uncertain by about 15%. The largest misses, on diamond, are each for one mechanism. RPBE has no dispersion term, so can put a state that dispersion binds, as it does a large adsorbed molecule, far too high. The methods' agreement is therefore also counted without it. A value “on a cluster” is a hybrid's on the slab, corrected to the named method on a cluster that is cut from it, and so isn't independent of that hybrid's."}, {"for": ["at two neighbouring atoms of a step's edge (Si–H and Si–H)"], "about": "Plane-wave PAW DFT on slabs in the DFT code, with no zero-point terms. A learned potential proposed the structures, r²SCAN+rVV10 converged them, and any other method is a single point on those. This sort of step missed our check against measurements. Against 6 measured barriers to the desorption of H₂ from Si, Ge and diamond, and of HCl and HBr from Ge, with zero-point terms added and the lowest of our mechanisms for each, r²SCAN+rVV10 was off by 0.33 eV on average (15% of their mean size), and too high in 4. On the same structures the error was 0.34 eV (15%) in HSE06-D3(BJ), 0.43 eV (19%) in rev-vdW-DF2, 0.49 eV (21%) in RPBE. Of 8 differences over 0.3 eV between those cases, r²SCAN+rVV10 had the right sign in 8, and was off by 0.63 eV (39%) on average. Most of the references rest on desorption peaks with an assumed prefactor, and are uncertain by about 15%. The largest misses, on diamond, are each for one mechanism. RPBE has no dispersion term, so can put a state that dispersion binds, as it does a large adsorbed molecule, far too high. The methods' agreement is therefore also counted without it."}], "members": [{"member": "at two neighbouring atoms of a step's edge (Ge–H and Ge–H)", "note": "Its own record lists a doubt.", "r²SCAN+rVV10": 1.74, "HSE06-D3(BJ)": 1.8, "rev-vdW-DF2": 1.63, "RPBE": 1.41}, {"member": "at two neighbouring atoms of a step's edge (Si–H and Ge–H)", "note": "Its own record lists a doubt.", "r²SCAN+rVV10": 2.01, "HSE06-D3(BJ)": 2.06, "rev-vdW-DF2": 1.94, "RPBE": 1.73}, {"member": "at two neighbouring atoms of a step's edge (Si–H and Si–H)", "note": "Its own record lists a doubt.", "r²SCAN+rVV10": 2.28, "HSE06-D3(BJ)": 2.32, "rev-vdW-DF2": 2.25, "RPBE": 2.04}], "agreement": {"margin": 0.03, "all methods but RPBE": {"on_each_member's_sign": {"agree": 3, "disagree": 0}, "on_each_pair's_order": {"agree": 3, "disagree": 0}}, "all methods": {"on_each_member's_sign": {"agree": 3, "disagree": 0}, "on_each_pair's_order": {"agree": 3, "disagree": 0}}, "HSE06-D3(BJ) against r²SCAN+rVV10": {"on_each_member's_sign": {"agree": 3, "disagree": 0}, "on_each_pair's_order": {"agree": 3, "disagree": 0}, "mean_difference": 0.05, "mean_absolute_difference_as_percent_of_the_mean_size": 2.5, "mean_absolute_difference_in_changes_between_members_as_percent_of_their_mean_size": 3.7}, "rev-vdW-DF2 against r²SCAN+rVV10": {"on_each_member's_sign": {"agree": 3, "disagree": 0}, "on_each_pair's_order": {"agree": 3, "disagree": 0}, "mean_difference": -0.07, "mean_absolute_difference_as_percent_of_the_mean_size": 3.5, "mean_absolute_difference_in_changes_between_members_as_percent_of_their_mean_size": 14.8}, "RPBE against r²SCAN+rVV10": {"on_each_member's_sign": {"agree": 3, "disagree": 0}, "on_each_pair's_order": {"agree": 3, "disagree": 0}, "mean_difference": -0.283, "mean_absolute_difference_as_percent_of_the_mean_size": 14.1, "mean_absolute_difference_in_changes_between_members_as_percent_of_their_mean_size": 16.7}}}]}